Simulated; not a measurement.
{"fragment": "Cl2", "formula": "Cl2", "face": "CoSi₂(110)", "about": "Part of a network of reactions for the thermal atomic layer deposition of CoSi2 on itself. The slab was cut from the crystal at rev-vdW-DF2's lattice (a = 5.349 Å), and is 7.6 Å thick, with its lowest 60% of atoms held and Co and Si outermost. In rev-vdW-DF2 its surface energy is 16% above that of the lowest face that was tried, (111), at chemical potentials midway between those of the film's equilibria with its two neighbouring solids. In rev-vdW-DF2's tests of this slab with Cl, CO and an adatom, a finer k-mesh than the energies' moved an energy of adsorption by up to 0.03 eV (1.8%), a wider cell (where the site was the same) by 0.02 eV (1.3%), and more held layers by 0.03 eV (1.8%), where the percentages are of those energies' mean size.", "method": "Plane-wave PAW DFT. rev-vdW-DF2 made the structures and vibrations, from starts that learned potentials proposed, and r²SCAN+rVV10, optB88-vdW and RPBE are single points on those structures. optB88-vdW is close kin to rev-vdW-DF2, so their agreement shows little, and RPBE has no dispersion, so it binds large fragments too weakly. A star marks what is adsorbed. Each fragment is alone in its cell on a clean face, where a film that grows is crowded and rough. Energies are electronic, with no zero-point energy unless they say so. The slab is Co30Si60, with its lowest 54 atoms held, in a cell of 1.21 nm² by 22.5 Å, with a dipole correction. Its k-mesh is 2×2 shifted for structures and 3×3 shifted for energies, which are extrapolated from a Gaussian smearing of 0.2 eV. Each energy had a search for lower electronic states. rev-vdW-DF2's also tested for a magnet, and the other methods have spin only where it found one. Free molecules and solids were relaxed in rev-vdW-DF2 too, in cells and meshes of their own, and each method has one cutoff for them and the slab. Atoms count as bonded within 1.22 times the sum of their covalent radii plus 0.1 Å, and hollows of different stacking aren't told apart. Wavenumbers are with the slab held still, so by the reduced mass the stretch of a bond to one of its atoms is too low, by up to about half where that atom is much the lighter.", "search": "The learned potential PET-MAD relaxed 40 starts, which were made by docking it at random sites. Another learned potential relaxed 48 more starts. DFT relaxed 2 of the proposed structures.", "known_errors": ["Against 9 binding energies of H, O and small molecules on Ru, Rh and Ir, derived from measurements, the mean absolute error was 0.33 eV (29% of the mean size) in rev-vdW-DF2, 0.49 (43%) in r²SCAN+rVV10, 0.33 (29%) in optB88-vdW and 0.29 (25%) in RPBE. In rev-vdW-DF2, all of them were too strong. RPBE's error is mostly that of NH₃ and two alkanes, which it binds too weakly or not at all. In rev-vdW-DF2, 7 differences between them of over 0.2 eV (0.61 on average) were 25% off, and 100% had the right sign. So rev-vdW-DF2 missed our pass mark (0.2 eV and 25%, with differences under 50% off and 85% right in sign). Trends between faces are barely tested. No measured case had a halogen, a precursor or a large ligand, or was on Mo or a compound.", "A random 75 early fragments were searched again, about three times as hard and from another seed. In rev-vdW-DF2 that found a state over 0.1 eV lower (3% of a mean formation energy) in 6 of them, by at most 0.8 eV. The larger ones among them had had about 50 to 65 starts on PET-MAD, where later ones have 112."], "first_starts_that_became_something_else_on_PET-MAD": {"2 Cl*": 40}, "outcome": "No minimum was found in which it stays whole. In rev-vdW-DF2 the lowest of its starts relaxed to 2 Cl*.", "run_times": ["a search for a fragment's poses with the learned potential PET-MAD (92 atoms): 355 s on 16 vCPUs (Intel Xeon).", "relaxations with a learned potential, and not DFT (92 atoms): 15 s on one shared H100.", "rev-vdW-DF2 relaxation of a slab, 3 runs (90 to 92 atoms): 25 to 149 s each on 16 vCPUs (AMD EPYC).", "rev-vdW-DF2 single point on a slab, with a search for lower electronic states, 2 runs (90 atoms): 28 to 221 s each on 16 vCPUs (AMD EPYC).", "r²SCAN+rVV10 single point on a slab, with a search for lower electronic states (90 atoms): 234 s on 16 vCPUs (Intel Xeon).", "optB88-vdW single point on a slab, with a search for lower electronic states (90 atoms): 46 s on 16 vCPUs (Intel Xeon).", "RPBE single point on a slab, with a search for lower electronic states (90 atoms): 50 s on 16 vCPUs (Intel Xeon)."]}